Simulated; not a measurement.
{"formula": "CsFeP2S7", "space_group": "C2", "property": "magnetic ordering temperature, exchange couplings and magnons", "method": {"name": "r²SCAN linear response, with a classical Monte Carlo", "program": "The DFT code and UppASD 6.0.2"}, "notes": ["The spins are turned slightly, with all the electrons free to relax, and the energy is mapped on E = −Σ J e·e over pairs of unit vectors, so a positive J favours parallel spins.", "The magnons are from linear spin-wave theory without anisotropy.", "The Curie–Weiss temperature is much rougher than an ordering temperature, and can have the wrong sign where couplings compete.", "A coupling's neighbours are the number of such pairs that an atom of its first site has, on average.", "With the same couplings, quantum spins S would have mean-field and Curie–Weiss temperatures (S + 1)/S times as large as these classical ones.", "An element's sites are numbered as they come in the structure.", "The remaining notes are on the crystal's structure and ground state.", "Without a U, the gap in r²SCAN+rVV10 of a compound with moments on an open d shell can be several times too narrow.", "r²SCAN+rVV10 can choose the wrong magnetic order, or give one to a crystal that really has none."], "caution": "Some of these results are doubtful; see the notes after them.", "structure": {"cell": {"a": 8.627, "b": 9.58, "c": 6.686, "beta": 97.99}, "sites": [["Cs", "2a", 0, 0, 0], ["Fe", "2b", 0, 0.5963, 0.5], ["P", "4c", 0.1974, 0.2447, 0.5784], ["S", "2b", 0, 0.1092, 0.5], ["S", "4c", 0.1325, 0.4143, 0.7237], ["S", "4c", 0.1587, 0.6244, 0.2273], ["S", "4c", 0.1934, 0.7687, 0.6669]], "relaxed_in": "r²SCAN+rVV10", "starting_structure": "a calculated one from the Alexandria database"}, "values": {"neel_temperature_K": 44, "mean_field_temperature_K": 97, "curie_weiss_temperature_K": -112, "model_keeps_the_order": true, "magnon_bandwidth_meV": 11, "fastest_magnon_speed_km_per_s": 7.6, "slowest_magnon_speed_km_per_s": 0.56, "mean_spins_with_what_they_induce_μB": {"Fe": 4.92}, "chief_couplings": [{"pair": "Fe–Fe", "distance_Å": 6.45, "neighbours": 4, "spins": "opposed", "J_meV": -6.61}, {"pair": "Fe–Fe", "distance_Å": 6.69, "neighbours": 2, "spins": "parallel", "J_meV": -0.23}, {"pair": "Fe–Fe", "distance_Å": 8.63, "neighbours": 2, "spins": "parallel", "J_meV": -0.53}, {"pair": "Fe–Fe", "distance_Å": 9.58, "neighbours": 2, "spins": "parallel", "J_meV": -0.4}]}, "ground_state": {"method": "r²SCAN+rVV10", "program": "dft", "energy_above_hull_meV_per_atom": 6, "magnetic_order": "antiferromagnetic"}, "notes_on_the_results": {"notes": ["In this calculation it is an insulator. The moments on S2 (0.11 μB), S3 (0.15 μB) and S4 (0.15 μB) count as induced, and not as spins. Induced moments are by Hirshfeld's partitioning.", "All of one atom's couplings add up to: Fe +25.0 meV. In such a sum each counts as positive where it favours this order. The model fades them out between 7 and 14 Å, and each sum is of the faded ones, though the chief couplings are given whole. In the model, parallel spins lie 27 meV per spin above this order, with the structure held.", "In the model this order is stable against every small turn, so no spiral, canting or other order lies lower.", "In one direction its order has next to no stiffness, since its layers or chains are hardly coupled or since couplings cancel, and a lone layer or chain of such spins never quite orders. So the Monte Carlo's figure is only an estimate: the temperature at which the order spreads across the finite sample that was simulated, or across one of its layers. Whether and where the real crystal orders would depend on its anisotropy and on quantum fluctuations, which are left out.", "The response is on a k-mesh of 48 points, with a smearing of 0.05 eV.", "For Cr, Mn, Fe and Ni, r²SCAN's couplings are usually too strong (judging by Alaei et al., arXiv:2504.15764). Classical spins order too low, which partly hides that in the temperature."]}, "run_times": {"this_property": ["r²SCAN single point (22 atoms, 36 k-points, spin-polarised, light settings): 12 s on 16 vCPUs (Intel Xeon).", "r²SCAN single point with exchange couplings (22 atoms, 48 k-points, spin-polarised): 6.2 min on 16 vCPUs (Intel Xeon).", "UppASD, classical Heisenberg Monte Carlo temperature scan with the model's ground state and spin waves (2 spins and 40 couplings per cell, supercells of some thousands of spins): 91 s on 2 vCPUs (AMD EPYC).", "Together these used 1.8 vCPU-hours."]}}